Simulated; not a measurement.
{"formula": "Rh3Cu4", "space_group": "I4/mmm", "property": "electric field gradients and quadrupole couplings", "method": {"name": "r²SCAN", "program": "dft", "known_error": "In our tests on 74 crystals, none a known magnet or with a U, 83 quadrupole couplings lay typically 10% from the measured ones, but small ones can be far off, and in four salts with nearly degenerate d orbitals Fe's Mössbauer splittings were mostly 1.6 to 3 times too large."}, "notes": ["The gradients are for atoms at rest. Vzz is the tensor's principal value of largest size. A coupling is the size of eQVzz/h, for the isotope's tabulated quadrupole moment Q (Stone, IAEA, INDC(NDS)-0833, 2021). A site's number counts its element's sites in the structure's order.", "The gradients are those of the magnetic state, whose order, uneven filling of the orbitals or slight distortion can give a site a gradient or an asymmetry that the structure's symmetry forbids. Where it makes a site's atoms differ, the largest is given. An NQR line leaves out the hyperfine field of that order, which would split it.", "The remaining notes are on the crystal's structure and ground state.", "r²SCAN can give a metal moments that are too large, or that the real one lacks, and can choose the wrong order."], "caution": "Some of these results are doubtful; see the notes after them.", "values": {"sites": {"Rh1": {"Vzz_1e21_V_per_m2": -3.14, "asymmetry": 0.0}, "Rh2": {"Vzz_1e21_V_per_m2": -1.26, "asymmetry": 0.0}, "Cu1": {"Vzz_1e21_V_per_m2": 0.2, "asymmetry": 0.0, "Vzz_axis": "along c", "isotope": "63Cu", "quadrupole_coupling_size_MHz": 1.07, "highest_NQR_line_MHz": 0.536}, "Cu2": {"Vzz_1e21_V_per_m2": -0.11, "asymmetry": 0.0, "Vzz_axis": "along c", "isotope": "63Cu", "quadrupole_coupling_size_MHz": 0.605, "highest_NQR_line_MHz": 0.302}}}, "structure": {"cell": {"a": 2.678, "c": 24.524}, "sites": [["Rh", "2a", 0, 0, 0], ["Rh", "4e", 0, 0, 0.2871], ["Cu", "4e", 0, 0, 0.1385], ["Cu", "4e", 0, 0, 0.4274]], "relaxed_in": "r²SCAN", "starting_structure": "a calculated one from the Alexandria database"}, "ground_state": {"method": "r²SCAN", "program": "dft", "energy_above_hull_meV_per_atom": 48, "magnetic_order": "antiferromagnetic", "kind_of_order_is_decided_in_this_method": false}, "notes_on_the_results": {"notes": ["At Cu2, a coarser mesh of k-points changes the gradient by 18%.", "By Löwdin's projections, Cu1's d orbitals hold 9.76 electrons, and dxy + dx²−y² − (dxz + dyz)/2 − dz² is +0.02, with z along the axis of Vzz; Cu2's d orbitals hold 9.75 electrons, and dxy + dx²−y² − (dxz + dyz)/2 − dz² is 0.00, with z along the axis of Vzz. These counts move charge from anions to cations, so they compare only between sites with like neighbours, and to about 0.03 electron. A positive imbalance makes Vzz more positive, but uneven p orbitals, which aren't counted, often outweigh it.", "At Rh1 and Rh2, a coarser mesh of k-points may change the gradient by up to a quarter, or by 0.04 × 10²¹ V/m² where it is small.", "The remaining notes are on the crystal's structure and ground state.", "The magnetic order is undecided, since the lowest states are too close to rank with confidence.", "The ground state leaves out spin–orbit coupling, which is strong on Rh, and can change or remove the moments, and with them the order and any gap."]}, "run_times": {"this_property": ["r²SCAN single point with electric field gradients, 2 runs (14 atoms, spin-polarised): 50 s (1,156 k-points) and 50 s (484 k-points) on 16 vCPUs (Intel Xeon).", "r²SCAN single point (14 atoms, 484 k-points, spin-polarised): 25 s on 16 vCPUs (AMD EPYC).", "Together these used 33 vCPU-minutes."]}}